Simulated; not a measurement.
{"formula": "SrFeRhSi2", "space_group": "I-4m2", "property": "orbital make-up of the electronic states", "method": {"name": "r²SCAN, with Löwdin's projections of the states", "program": "our DFT code", "known_error": "In our tests on 61 crystals, our DFT code and VASP agreed within 0.05 eV on a centre and 1 point on a share nine times in ten, but another choice of orbitals often changes a share by 10 to 60% of itself, and typically moves a centre by 0.1 eV, or by 0.3 for an early metal's d and 0.7 for a metal's p."}, "notes": ["Our DFT code projects the states on free atoms' orbitals, made orthogonal by Löwdin's method, and our own script averages over energy, so counts and shares are approximate.", "A shell's centre is the mean energy of the middle 80% of its filled states, over all its element's atoms, and its marks are the means around their 10% and 90% points. Its count includes its share of the bonds, so a formally empty shell has one too.", "Energies are from the Fermi level, and states are counted down to −12 eV, or −17 for Si 3p. A shell may have gaps between its marks, so its centre is a mean and needn't be a level. Weight in a distant band can pull a mark far out, and the centre too.", "Densities of states are of both spins, and are converged to about 5%, except beside narrow peaks and in dips. Those at the Fermi level are averaged over about 0.1 eV, so beside a steep edge they take in its tail.", "The rest of the states lies in shells that aren't named, such as most elements' outer s, or in no orbital, as between the atoms. Most metals' empty p shells aren't projected on, so their neighbours' counts and shares take in part of that weight.", "The empty d shell of Sr is projected on for the shares, and not for the counts.", "The d shell of Sr is wide enough to take in part of the neighbours' states, so its weight at the Fermi level can be too high.", "The remaining notes are on the crystal's structure and ground state.", "r²SCAN puts the magnetic metals Cr, Fe and Co too low in energy beside many of their compounds, so one that has been made can seem unstable, most of all where that element is among its competing phases.", "r²SCAN can give a metal moments that are too large, or that the real one lacks, and can choose the wrong order."], "caution": "The crystal's structure or ground state is in some doubt; see the notes after the results.", "values": {"filled_shells": {"Fe 3d": {"electrons_per_atom": 6.9, "centre_eV": -2.28, "lower_mark_eV": -4.1, "upper_mark_eV": -0.6}, "Rh 4d": {"electrons_per_atom": 8.5, "centre_eV": -3.26, "lower_mark_eV": -5.2, "upper_mark_eV": -1.3}, "Si 3p": {"electrons_per_atom": 3.1, "centre_eV": -3.16, "lower_mark_eV": -5.3, "upper_mark_eV": -0.9}}, "states_at_the_fermi_level_per_eV_per_atom": 0.39, "mean_states_per_eV_per_atom_in_ranges_from_the_fermi_level": {"−1.5 to 0 eV": 0.64, "−0.3 to 0 eV": 0.42, "0 to 0.3 eV": 0.45, "0 to 1.5 eV": 0.56}, "shares_at_the_fermi_level_percent": {"Fe 3d": 43, "Si 3p": 20, "Rh 4d": 14, "Sr 4d": 13, "the rest": 10}, "states_at_the_fermi_level_per_eV_per_atom_of_its_element": {"Sr 4d": 0.25, "Fe 3d": 0.84, "Rh 4d": 0.27, "Si 3p": 0.2}}, "structure": {"cell": {"a": 4.099, "c": 10.509}, "sites": [["Sr", "2a", 0, 0, 0], ["Fe", "2c", 0, 0.5, 0.25], ["Rh", "2d", 0, 0.5, 0.75], ["Si", "4e", 0, 0, 0.362]], "relaxed_in": "r²SCAN", "starting_structure": "a calculated one, made by putting other elements into a structure from the Materials Project or the Crystallography Open Database and relaxing it with the learned potential PET-OMat"}, "ground_state": {"method": "r²SCAN", "program": "our DFT code", "energy_above_hull_meV_per_atom": 70, "magnetic_order": "antiferromagnetic"}, "notes_on_the_results": {"notes": ["Within 1.5 eV of the Fermi level the density of states, per eV and atom and averaged over about 0.1 eV, is highest (0.88) at −1.00 eV. Within 1.5 eV of the Fermi level it is lowest (0.39) at +0.05 eV.", "The remaining notes are on the crystal's structure and ground state.", "In its magnetic order, a distortion strains the crystal by up to 0.6% and shifts atoms by up to 0.02 Å, which is averaged out in the structure that is given."]}, "run_times": {"this_property": ["Our DFT code, r²SCAN single point with density of states, 2 runs (10 atoms, 405 k-points, 2,601-point k-mesh for the density of states, spin-polarised): 2.0 to 2.1 min each on 16 vCPUs (AMD EPYC).", "Of these, the runs added for the analysis of the shells (methods run: r²SCAN) used 31 vCPU-minutes.", "Of these, the runs added for the analysis of the Fermi level (methods run: r²SCAN) used 33 vCPU-minutes.", "A calculation may also rest on runs that weren't added for it."]}}